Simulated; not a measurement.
{"formula": "V3Ge", "space_group": "Pm-3n", "property": "surface energy and work function", "of": {"face": "(1 0 0)", "terminations": ["V2Ge, with V at 1.18 Å beneath it as cut", "V, with V2Ge at 1.18 Å beneath it as cut"]}, "method": {"name": "r²SCAN on a slab", "program": "dft", "known_error": "In our r²SCAN tests on four faces of Fe and Ni, work functions were 0.25 to 1.0 eV too low, and Fe's mean surface energy matched measurement; other magnets' are untested."}, "notes": ["The slab was started in the crystal's magnetic order, and no other was tried at the face.", "The surface stress is rough: in our test on one face of a metal, it went from 0.8 to 1.9 N/m with the mesh and the thickness.", "The cut breaks 40.1 V–V (2.37 to 2.90 Å) and 26.8 V–Ge (2.65 Å) bonds per nm², for the two new faces together.", "The slab's two sides differ, so its energy and stress are their means, and any pair of numbers is in the order of the terminations.", "The slab is bare and stoichiometric. A learned potential (PET-OMat) chose its cut and starting positions, from which r²SCAN relaxed it, with its middle held. A reconstruction may have been missed, and no other thickness was tried."], "caution": "The crystal's structure or ground state is in some doubt; see the notes after the results.", "structure": {"cell": {"a": 4.735}, "sites": [["V", "6c", 0.25, 0, 0.5], ["Ge", "2a", 0, 0, 0]], "relaxed_in": "r²SCAN", "starting_structure": "a measured one from the Crystallography Open Database", "slab": {"atoms": 24, "thickness_A": 14.2, "surface_cell": {"a": 4.74, "b": 4.74, "gamma": 90.0}}}, "values": {"mean_surface_energy_J_per_m2": 2.28, "work_function_eV": [4.45, 3.53], "mean_tensile_surface_stress_averaged_over_directions_N_per_m": 2.5, "outer_atoms_move_out_from_slab_middle_A": [{"V": -0.13, "Ge": 0.03}, {"V": 0.04}]}, "ground_state": {"method": "r²SCAN", "program": "dft", "energy_above_hull_meV_per_atom": 0, "magnetic_order": "ferromagnetic", "kind_of_order_is_decided_in_this_method": false}, "notes_on_the_results": {"notes": ["Another cut of this face gives 2.35 J/m².", "The remaining notes are on the crystal's structure and ground state.", "The magnetic order is undecided, since the lowest states are too close to rank with confidence. DFT often gives a metal weak moments that the real one lacks, so this one's may not be real."]}, "run_times": {"this_property": ["The learned potential PET-OMat, first guess at the structure, which DFT may not use (8 atoms): 9 s on 4 vCPUs (Intel Xeon).", "The learned potential PET-OMat, screening and relaxations of candidate slabs, 3 runs (at most 96 atoms): from 58 s (1 face) to 89 s (8 faces) on 16 vCPUs, summing to 3.6 min.", "r²SCAN relaxation in a fixed cell, 5 runs (spin-polarised, cell with vacuum): from 9.1 min (24 atoms, 64 k-points, 5 steps) to 38 min (48 atoms, 36 k-points, 5 steps) on 16 vCPUs (AMD EPYC), summing to 92 min.", "r²SCAN single point, 7 runs (spin-polarised): from 2.2 min (16 atoms, 1,134 k-points) to 19 min (48 atoms, 81 k-points, cell with vacuum) on 16 vCPUs, summing to 56 min.", "r²SCAN single point, 6 runs (8 atoms, spin-polarised): from 1.9 min (2,016 k-points) to 25 min (2,160 k-points) on 4 vCPUs, summing to 76 min.", "r²SCAN relaxation in a fixed cell, with its SCF unconverged, 4 runs (64 atoms, 24 k-points, spin-polarised, cell with vacuum): from 83 min to 3.3 h (1 step) on 16 vCPUs, summing to 9.7 h.", "r²SCAN relaxation in a fixed cell, out of memory, 2 runs (64 atoms, 24 k-points, spin-polarised, cell with vacuum): 4 to 5 s each on 32 vCPUs (AMD EPYC).", "Together these used 200 vCPU-hours.", "These runs were for 7 cuts of its faces together."]}}